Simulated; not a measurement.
{"formula": "Sc6FeGa2", "space_group": "P-62m", "property": "orbital make-up of the electronic states", "method": {"name": "r²SCAN, with Löwdin's projections of the states", "program": "our DFT code", "known_error": "In our tests on 61 crystals, our DFT code and VASP agreed within 0.05 eV on a centre and 1 point on a share nine times in ten, but another choice of orbitals often changes a share by 10 to 60% of itself, and typically moves a centre by 0.1 eV, or by 0.3 for an early metal's d and 0.7 for a metal's p."}, "notes": ["Our DFT code projects the states on free atoms' orbitals, made orthogonal by Löwdin's method, and our own script averages over energy, so counts and shares are approximate.", "A shell's centre is the mean energy of the middle 80% of its filled states, over all its element's atoms, and its marks are the means around their 10% and 90% points. Its count includes its share of the bonds, so a formally empty shell has one too.", "Energies are from the Fermi level, and states are counted down to −12 eV, or −17 for Sc 3d, Ga 4s and Ga 4p. A shell may have gaps between its marks, so its centre is a mean and needn't be a level. Weight in a distant band can pull a mark far out, and the centre too.", "Densities of states are of both spins, and are converged to about 5%, except beside narrow peaks and in dips. Those at the Fermi level are averaged over about 0.1 eV, so beside a steep edge they take in its tail.", "The rest of the states lies in shells that aren't named, such as most elements' outer s, or in no orbital, as between the atoms. Most metals' empty p shells aren't projected on, so their neighbours' counts and shares take in part of that weight.", "The d shell of Sc is wide enough to take in part of the neighbours' states, so its weight in the filled states and at the Fermi level can be too high.", "The remaining notes are on the crystal's structure and ground state.", "r²SCAN puts the magnetic metals Cr, Fe and Co too low in energy beside many of their compounds, so one that has been made can seem unstable, most of all where that element is among its competing phases.", "r²SCAN can give a metal moments that are too large, or that the real one lacks, and can choose the wrong order."], "structure": {"cell": {"a": 7.707, "c": 3.607}, "sites": [["Sc", "3f", 0.4027, 0, 0], ["Sc", "3g", 0.7542, 0, 0.5], ["Fe", "1a", 0, 0, 0], ["Ga", "2d", "1/3", "2/3", 0.5]], "relaxed_in": "r²SCAN", "starting_structure": "a calculated one from the Alexandria database"}, "values": {"filled_shells": {"Sc 3d": {"electrons_per_atom": 1.8, "centre_eV": -1.27, "lower_mark_eV": -3.5, "upper_mark_eV": -0.2}, "Fe 3d": {"electrons_per_atom": 6.8, "centre_eV": -2.22, "lower_mark_eV": -3.0, "upper_mark_eV": -0.8}, "Ga 4s": {"electrons_per_atom": 1.3, "centre_eV": -6.21, "lower_mark_eV": -7.3, "upper_mark_eV": -3.5}, "Ga 4p": {"electrons_per_atom": 2.8, "centre_eV": -1.73, "lower_mark_eV": -3.7, "upper_mark_eV": -0.5}}, "states_at_the_fermi_level_per_eV_per_atom": 0.58, "mean_states_per_eV_per_atom_in_ranges_from_the_fermi_level": {"−1.5 to 0 eV": 0.96, "−0.3 to 0 eV": 0.86, "0 to 0.3 eV": 0.65, "0 to 1.5 eV": 1.04}, "shares_at_the_fermi_level_percent": {"Sc 3d": 70, "Ga 4p": 12, "Fe 3d": 7, "Ga 4s": 1, "the rest": 10}, "states_at_the_fermi_level_per_eV_per_atom_of_its_element": {"Sc 3d": 0.61, "Fe 3d": 0.36, "Ga 4s": 0.014, "Ga 4p": 0.32}}, "ground_state": {"method": "r²SCAN", "program": "our DFT code", "energy_above_hull_meV_per_atom": 40, "magnetic_order": "ferrimagnetic"}, "notes_on_the_results": {"notes": ["Within 1.5 eV of the Fermi level the density of states, per eV and atom and averaged over about 0.1 eV, is highest (1.60) at +0.65 eV. It stays above half of that from +0.28 to +1.43 eV. Within 1.5 eV of the Fermi level it is lowest (0.58) at the Fermi level."]}, "run_times": {"this_property": ["Our DFT code, r²SCAN single point with density of states (9 atoms, 360 k-points, 1,800-point k-mesh for the density of states, spin-polarised): 67 s on 16 vCPUs (AMD EPYC)."]}}